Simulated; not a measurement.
{"formula": "Y2Ir2Ga", "space_group": "C2/c", "property": "orbital make-up of the electronic states", "method": {"name": "r²SCAN, with Löwdin's projections of the states", "program": "our DFT code", "known_error": "In our tests on 61 crystals, our DFT code and VASP agreed within 0.05 eV on a centre and 1 point on a share nine times in ten, but another choice of orbitals often changes a share by 10 to 60% of itself, and typically moves a centre by 0.1 eV, or by 0.3 for an early metal's d and 0.7 for a metal's p."}, "notes": ["Our DFT code projects the states on free atoms' orbitals, made orthogonal by Löwdin's method, and our own script averages over energy, so counts and shares are approximate.", "A shell's centre is the mean energy of the middle 80% of its filled states, over all its element's atoms, and its marks are the means around their 10% and 90% points. Its count includes its share of the bonds, so a formally empty shell has one too.", "Energies are from the Fermi level, and states are counted down to −12 eV, or −17 for Y 4d, Ga 4s and Ga 4p. A shell may have gaps between its marks, so its centre is a mean and needn't be a level. Weight in a distant band can pull a mark far out, and the centre too.", "Densities of states are of both spins, and are converged to about 5%, except beside narrow peaks and in dips. Those at the Fermi level are averaged over about 0.1 eV, so beside a steep edge they take in its tail.", "The rest of the states lies in shells that aren't named, such as most elements' outer s, or in no orbital, as between the atoms. Most metals' empty p shells aren't projected on, so their neighbours' counts and shares take in part of that weight.", "The d shell of Y is wide enough to take in part of the neighbours' states, so its weight in the filled states and at the Fermi level can be too high.", "These states are calculated without spin–orbit coupling, which would split Ir 5d."], "structure": {"cell": {"a": 10.004, "b": 5.429, "c": 7.692, "beta": 104.06}, "sites": [["Y", "8f", 0.1452, 0.151, 0.1478], ["Ir", "8f", 0.1353, 0.3541, 0.5084], ["Ga", "4e", 0, 0.6305, 0.25]], "relaxed_in": "r²SCAN", "starting_structure": "a calculated one from the Alexandria database"}, "values": {"filled_shells": {"Y 4d": {"electrons_per_atom": 2.0, "centre_eV": -2.81, "lower_mark_eV": -5.5, "upper_mark_eV": -0.5}, "Ir 5d": {"electrons_per_atom": 8.1, "centre_eV": -2.86, "lower_mark_eV": -4.4, "upper_mark_eV": -1.2}, "Ga 4s": {"electrons_per_atom": 1.2, "centre_eV": -7.13, "lower_mark_eV": -8.5, "upper_mark_eV": -2.4}, "Ga 4p": {"electrons_per_atom": 2.3, "centre_eV": -3.19, "lower_mark_eV": -5.4, "upper_mark_eV": -0.6}}, "states_at_the_fermi_level_per_eV_per_atom": 0.64, "mean_states_per_eV_per_atom_in_ranges_from_the_fermi_level": {"−1.5 to 0 eV": 0.57, "−0.3 to 0 eV": 0.47, "0 to 0.3 eV": 0.72, "0 to 1.5 eV": 0.71}, "shares_at_the_fermi_level_percent": {"Y 4d": 37, "Ir 5d": 34, "Ga 4p": 15, "Ga 4s": 2, "the rest": 12}, "states_at_the_fermi_level_per_eV_per_atom_of_its_element": {"Y 4d": 0.59, "Ir 5d": 0.54, "Ga 4s": 0.059, "Ga 4p": 0.49}}, "ground_state": {"method": "r²SCAN", "program": "our DFT code", "energy_above_hull_meV_per_atom": 0, "magnetic_order": "none"}, "notes_on_the_results": {"notes": ["Within 1.5 eV of the Fermi level the density of states, per eV and atom and averaged over about 0.1 eV, is highest (0.98) at −1.15 eV. Within 1.5 eV of the Fermi level it is lowest (0.38) at −0.60 eV."]}, "run_times": {"this_property": ["Our DFT code, r²SCAN single point with density of states (10 atoms, 320 k-points, 1,764-point k-mesh for the density of states): 44 s on 16 vCPUs (AMD EPYC)."]}}